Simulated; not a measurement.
{"formula": "CdZnSe2", "space_group": "P3m1", "property": "point defect", "of": {"defect": "Cd vacancy"}, "method": {"name": "HSE06 supercell at one k-point, with the atoms held where r²SCAN+rVV10 left them after a search in PBEsol, and corrected for its size", "program": "VASP 6.6.1, with our DFT code for the band gap and the permittivities, and pydefect 0.10.1 for the correction", "known_error": "This sort of defect wasn't checked systematically, but donors' levels deeper than 0.1 eV were 0.3 eV from measured ones on average, and anion vacancies' 0.5 eV; it binds localised holes less deeply than our study in r²SCAN, by up to 2 eV in the widest gaps."}, "notes": ["Charges from +4 to −2 were calculated, in a supercell of 48 atoms whose images lie 10.7 Å apart. There, at one mean-value k-point, away from Γ, VASP relaxed 32 defect structures with PBEsol, and then, with r²SCAN+rVV10, the best at each charge that the defect held. A relaxation stops, often at its first step in the second functional, once it is predicted to gain under 4 meV more in the first or 8 meV in the second, and that gain is counted. One that runs out of steps may have up to 50 meV left. The size correction (after Kumagai and Oba) uses a static permittivity of 9.5 to 9.7 by axis.", "At a charge of 0 or above, the vacancy's holes can bond the anions around it in many ways. So further starting structures brought those anions together, or moved one towards the empty site. The most promising new structures, if any, were also relaxed in r²SCAN+rVV10, and count where it finds them clearly lower. A still lower one isn't ruled out.", "Only the nearest neighbours are listed, so longer bonds may be left out.", "The remaining notes are on the crystal's structure and ground state.", "The gap in r²SCAN+rVV10 is typically 20 to 30% too narrow, by our tests."], "caution": "Some of these results are doubtful; see the notes after them.", "structure": {"cell": {"a": 4.13, "c": 6.857}, "sites": [["Cd", "1a", 0, 0, 0], ["Zn", "1b", "1/3", "2/3", 0.492], ["Se", "1a", 0, 0, 0.3836], ["Se", "1b", "1/3", "2/3", 0.8476]], "relaxed_in": "r²SCAN+rVV10", "starting_structure": "a calculated one from the Open Quantum Materials Database"}, "values": {"host_band_gap_eV": 1.76, "stable_charges": [2, 0, -1, -2], "further_charges_may_be_stable": true, "transition_levels": [{"charges": "+2/0", "above_valence_band_eV": 0.34, "below_conduction_band_eV": 1.42}, {"charges": "0/-1", "above_valence_band_eV": 0.59, "below_conduction_band_eV": 1.17}, {"charges": "-1/-2", "above_valence_band_eV": 0.77, "below_conduction_band_eV": 0.99}]}, "ground_state": {"method": "r²SCAN+rVV10", "program": "our DFT code", "energy_above_hull_meV_per_atom": 29, "magnetic_order": "none"}, "notes_on_the_results": {"notes": ["VASP then ran HSE06 on five of the defect's structures and on the perfect cell, with the atoms held. Those are the states that were stable in r²SCAN or might become so, and the hybrid hasn't tested any other charge. The valence-band top is the perfect cell's highest level, moved by r²SCAN's step from its k-point to the true top, and the gap of 1.8 eV is HSE06's by our DFT code.", "As the Fermi level rises through the gap, the defect's charge goes from +2 to 0, then −1, then −2. (+2/0) lies 0.34 eV above the valence-band top and 1.42 eV below the conduction-band bottom. It takes more than one electron at once, and there the charge +1 lies at most 0.34 eV higher (which is what a free hole adds to the charge of 0), so the size of any negative U isn't known. (0/−1) lies 0.59 eV above the valence-band top and 1.17 eV below the conduction-band bottom. (−1/−2) lies 0.77 eV above the valence-band top and 0.99 eV below the conduction-band bottom.", "Counting from the valence-band top, the study from r²SCAN+rVV10's energies, in the same gap, has (+2/−1) unsettled at 0.16 eV; (−1/−2) at 0.94 eV. That study's energy at a charge of −1 isn't plain r²SCAN's, whose self-interaction tends to spread a carrier. The trapped hole's energy is taken from its orbital, as calculated in the same structure without that carrier.", "At a charge of −2, its 4 nearest Se (at first 2.60 to 2.63 Å away) move about 0.3 Å inwards. At a charge of −1, with one unpaired electron and 41% of the atoms' spin on one Se, its 4 nearest Se (at first 2.60 to 2.63 Å away) move by 0.2 to 0.4 Å inwards. At a charge of 0, its 4 nearest Se (at first 2.60 to 2.63 Å away) move by 0.2 to 0.7 Å inwards, and two Se have formed a bond of 2.45 Å. At a charge of +2, one Se atom nearby moves 2.0 Å towards the site, and then has 2 Se at 2.36 Å.", "At a charge of −1 a carrier has a wide orbital, which in so small a cell gains up to 0.11 eV too much by exchange with itself, so it may be bound that much less. With self-interaction taken out, the study in r²SCAN traps a hole 0.94 eV from the valence-band top, at a charge of −1. Methods can differ by half an eV or more on such a carrier, even on one structure.", "The charge −1 is stable by only 0.09 eV, which is within this method's error, so it may not be stable at all.", "The remaining notes are on the crystal's structure and ground state.", "Another structure of this formula, one built by analogy in space group I-42d, lies 25 meV per atom below the crystal."]}, "run_times": {"this_property": ["Our DFT code, r²SCAN single point, 2 runs (4 atoms): 5 s (144 k-points) and 8 s (450 k-points) on 4 vCPUs (AMD EPYC).", "Our DFT code, r²SCAN single point with band energies, 2 runs (4 atoms, 144 k-points): 7 s (bands at 4 k-points) and 10 s (bands at 82 k-points) on 4 vCPUs (AMD EPYC).", "Our DFT code, HSE06 single point (4 atoms, 196 k-points): 22 s on 16 vCPUs (Intel Xeon).", "Our DFT code, r²SCAN single point with band energies (4 atoms, 240 k-points, bands at 4 k-points): 9 s on 4 vCPUs (Intel Xeon).", "Our DFT code, r²SCAN DFPT Γ-point phonons, permittivity and Born charges with their ground state (4 atoms, 288 k-points, 648-point k-mesh for the density and further k-points of its own for the field's response): 41 s on 16 vCPUs (Intel Xeon).", "pydefect, finite-size charge corrections, 43 runs: 2 to 5 s each on 4 vCPUs, summing to 1.9 min.", "Its runs, timed or not, include those on the perfect crystal, and the semilocal search for the defect's structures."]}}